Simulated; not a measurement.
{"formula": "Ni2PtGa", "space_group": "P4/mmm", "property": "magnetocrystalline anisotropy and orbital moments", "method": {"name": "r²SCAN with spin–orbit coupling, in the projected form, by second variation, summed by tetrahedra, without the spins' canting", "program": "dft", "known_error": "On 20 ferromagnetic metals in our tests, given their measured structures and orders, it had the measured easy direction for 16 and the anisotropy constant within a factor of two for 10, but another order can reverse its sign. r²SCAN has no unique form for spins that can tilt. On 60 random magnets with small cells, in the DFT code but with smearing, older PAW data and coarser k-meshes, the spin–orbit part in its multicollinear form, which we trust less, differed from the projected form's by a median of 21%, and had the other sign for 6."}, "notes": ["The anisotropy field is 2K/M, the magnetic hardness is √(K/μ₀M²), and the bound on the energy product is for a coercivity as large as that field.", "With so heavy an element, second variation can be a third off a self-consistent result.", "The anisotropy is for 0 K, and includes the dipolar energy. We haven't tested the orbital moments against measurements.", "The remaining notes are on the crystal's structure and ground state.", "r²SCAN can give a metal moments that are too large, or that the real one lacks, and can choose the wrong order."], "values": {"anisotropy_constant_MJ_per_m3": 2.19, "anisotropy_energy_meV_per_magnetic_atom": 0.34, "easy_axis": "c", "direction_is_clear_of_the_k_point_error": true, "anisotropy_field_T": 24, "magnetic_hardness_parameter": 7.32, "bound_on_the_energy_product_kJ_per_m3": 10, "spin_magnetisation_T": 0.23, "orbital_moments_μB": {"spins along c": {"Ni": 0.025, "Pt": 0.02, "Ga": -0.002}, "spins along a": {"Ni": 0.009, "Pt": 0.04, "Ga": 0.002}}}, "structure": {"cell": {"a": 3.662, "c": 3.727}, "sites": [["Ni", "2e", 0, 0.5, 0.5], ["Pt", "1a", 0, 0, 0], ["Ga", "1c", 0.5, 0.5, 0]], "relaxed_in": "r²SCAN", "starting_structure": "a calculated one from the Materials Project"}, "ground_state": {"method": "r²SCAN", "program": "dft", "energy_above_hull_meV_per_atom": 0, "magnetic_order": "ferromagnetic"}, "notes_on_the_results": {"notes": ["Spin–orbit coupling is added to the collinear state by second variation. In r²SCAN the spin moments within atomic spheres are Ni 0.52, Pt 0.11 μB.", "The easy axis is c. Spins at right angles to it, along a, cost 0.341 meV per magnetic atom more, so K = 2.19 MJ/m³, to within about 0.08 from the k-points and how they are summed.", "In meV per magnetic atom, the energy along a less that along c is made of +0.343 from spin–orbit coupling in second variation with smearing, +0.000 from removing the smearing and −0.001 from the dipolar fields between the atoms (without a sample's shape). Half the change in each element's spin–orbit energy is Ni +0.059, Pt +0.294, Ga −0.002. That splits what two elements cause together equally between them, and would add up to the first part if second order were exact.", "Orbital moments are means over a site's atoms, projected on orthogonalised (Löwdin) atomic orbitals, in second variation, and positive where parallel to the atom's spin.", "The dipolar part is summed over the spin density of the run without spin–orbit coupling. It leaves out each atom's field on itself, taking an atom to be all the points that lie nearest to it.", "In its projected form, r²SCAN sees the spin density only along the direction that is being tested, so a tilt of the spins away from that direction has no exchange field. Symmetry lets the spins cant when they lie along some of these directions. The projected form leaves out the energy of that canting, which can exceed the whole anisotropy, and reverse its sign.", "The finest k-mesh has 18,522 points. The directions' energies are summed on it by tetrahedra, which have no smearing but converge more slowly with the k-mesh. The density, the spin and orbital moments and the elements' shares have a Gaussian smearing of 0.1 eV. The PAW data and the cutoff, of 627 eV, are the defaults of the DFT code."]}, "run_times": {"this_property": ["r²SCAN single point (4 atoms, 686 k-points, spin-polarised): 8 s on 4 vCPUs (Intel Xeon).", "NumPy and SciPy, dipolar sum over the spin density: 1 s on 4 vCPUs (Intel Xeon).", "r²SCAN single point with force-theorem magnetic anisotropy, continued from the converged state, 2 runs (4 atoms, 686 k-points, spin-polarised): 52 s (5,488-point k-mesh for the non-self-consistent bands) and 1.7 min (18,522-point k-mesh for the non-self-consistent bands) on 4 vCPUs (Intel Xeon).", "Together these used 11 vCPU-minutes."]}}